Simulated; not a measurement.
{"formula": "ZrGeMoO6", "space_group": "P4_2nm", "property": "altermagnetism and spin splitting", "method": {"name": "r²SCAN+U (U = 2.7 eV on Mo)", "program": "dft", "known_error": "Its classing of a given order agreed with a second analysis for all 137 antiferromagnets in our tests, so it is as sure as the calculated order and structure."}, "notes": ["The remaining notes are on the crystal's structure and ground state.", "The gap in r²SCAN+U may be too narrow, but a U on Mo or W can also open a gap in a crystal that is really a metal.", "r²SCAN+U can choose the wrong magnetic order, or give one to a crystal that really has none."], "structure": {"cell": {"a": 4.662, "c": 9.286}, "sites": [["Zr", "2a", 0, 0, 0], ["Ge", "2a", 0, 0, 0.3377], ["Mo", "2a", 0, 0, 0.6719], ["O", "4c", 0.1856, 0.1856, 0.4945], ["O", "4c", 0.1943, 0.1943, 0.1827], ["O", "4c", 0.2125, 0.2125, 0.8356]], "relaxed_in": "r²SCAN+U (U = 2.7 eV on Mo)", "starting_structure": "a calculated one from the Alexandria database"}, "values": {"is_altermagnet": false, "largest_spin_moment_within_a_sphere_μB": 1.12, "best_other_order_less_best_altermagnet_meV_per_magnetic_atom": -10}, "ground_state": {"method": "r²SCAN+U", "program": "dft", "energy_above_hull_meV_per_atom": 95, "magnetic_order": "antiferromagnetic"}, "notes_on_the_results": {"notes": ["In the calculated order, spins are opposed in all of the Mo–Mo pairs at 4.66 Å and in half at 5.69 Å. The real crystal's pattern can be another.", "It isn't an altermagnet, since a translation takes one spin's atoms to the other's, which makes the two spins' bands the same at every k-point. Of the orders that were searched, the best altermagnet lies 10 meV per Mo higher. That compares the best order of each sort on the structure and k-points of the search's rougher runs, and so leaves out what each gains by relaxing."]}}